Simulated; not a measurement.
{"formula": "Sr3NiIrO6", "space_group": "R-3c", "property": "electronic permittivity and Born charges", "method": {"name": "HSE06 perturbation theory, with the ions held, on the structure from r²SCAN+U (U = 2.4 eV on Ni), in its magnetic order and averaged over that order's domains", "program": "dft", "known_error": "In our tests of HSE06 on 15 magnetic insulators, beside four in which it gave no value or didn't finish, the electronic permittivity was typically 6% from the measured one, and no crystal's mean error was much over 10%, except in two compounds of Eu, whose values were 20 and 51% too high, but no tested crystal had a moment on a 4d or 5d metal."}, "notes": ["The indices and the reflectance, at normal incidence, hold well below the gap and above the vibrations, and the polarisability is by Clausius and Mossotti's relation. A single permittivity is a mean over directions, and the single index and the reflectance follow from the mean electronic permittivity. The principal indices are listed lowest first, and the birefringence is their spread.", "Tensors have x along a and y in the plane of a and b, and a Born tensor is that of the atom at its site's listed position, with a row for each direction of the field.", "The structure's stability wasn't tested in HSE06.", "The remaining notes are on the crystal's structure and ground state.", "The ground state's two gaps alone don't show whether spin–orbit coupling has inverted the bands.", "The magnetic orders were compared without spin–orbit coupling, which is strong on Ir, and can change which is lowest.", "r²SCAN+U can choose the wrong magnetic order, or give one to a crystal that really has none."], "caution": "Some of these results are doubtful; see the notes after them.", "structure": {"cell": {"a": 9.587, "c": 11.201}, "sites": [["Sr", "18e", 0.3641, 0, 0.25], ["Ni", "6a", 0, 0, 0.25], ["Ir", "6b", 0, 0, 0], ["O", "36f", 0.0247, 0.1734, 0.3856]], "relaxed_in": "r²SCAN+U (U = 2.4 eV on Ni)", "starting_structure": "a calculated one from the Materials Project"}, "values": {"electronic_permittivity": 4.48, "refractive_index": 2.12, "principal_refractive_indices": [2.025, 2.025, 2.287], "birefringence": 0.262, "reflectance_below_the_gap": 0.128, "electronic_polarisability_Å3_per_formula_unit": 19.0, "electronic_permittivity_tensor": [[4.1, 0, 0], [0, 4.1, 0], [0, 0, 5.23]], "born_charges_e": [{"site": "Sr", "mean": 2.67, "tensor": [[2.71, 0, 0], [0, 3.0, 0.33], [0, 0.27, 2.31]]}, {"site": "Ni", "mean": 2.0, "tensor": [[1.28, 0, 0], [0, 1.28, 0], [0, 0, 3.42]]}, {"site": "Ir", "mean": 3.15, "tensor": [[2.58, 0.02, 0], [-0.02, 2.58, 0], [0, 0, 4.3]]}, {"site": "O", "mean": -2.19, "tensor": [[-1.69, 0.5, -0.24], [0.43, -2.45, 0.52], [-0.26, 0.52, -2.44]]}]}, "ground_state": {"method": "r²SCAN+U", "program": "dft", "energy_above_hull_meV_per_atom": 10, "magnetic_order": "ferrimagnetic"}, "notes_on_the_results": {"notes": ["Where the gap without exact exchange is narrow or closed, as it is here, HSE06's electronic permittivity can be far off.", "Spin–orbit coupling may invert the bands, and these values, which leave it out, could then be far off.", "The remaining notes are on the crystal's structure and ground state.", "A distortion to a lower symmetry strains the crystal by up to 1.0% and shifts atoms by up to 0.06 Å, which is averaged out in the structure that is given.", "The crystal has moments on Ir, which has no U, and in our tests on such compounds so narrow a gap in r²SCAN+U was typically a seventh of HSE06's."]}, "run_times": {"this_property": ["HSE06 single point (22 atoms, 32 k-points, spin-polarised): 6.8 min on 16 vCPUs (AMD EPYC).", "HSE06 DFPT permittivity and Born charges with their ground state (22 atoms, 32 k-points, spin-polarised): 55 min on 32 vCPUs (AMD EPYC).", "Together these used 31 vCPU-hours."]}}